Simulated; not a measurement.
{"formula": "HfTi2Ni2Pd2As4", "space_group": "Pm", "property": "Bader charges", "method": {"name": "r²SCAN, with Bader's analysis of the density", "program": "our DFT code", "known_error": "In our tests on over 100 crystals, our DFT code's and VASP's mean charges of an element differed by 0.01 e in the median, and by about 0.3 e at most, in perchlorates, where our DFT code's match a calculation with all the electrons."}, "notes": ["Sites are numbered by element in the order of the structure's list, and are given only where an element's atoms differ by 0.05 e or more.", "A Bader charge is not an oxidation state: in a salt it's usually smaller, and in an alloy it also counts how the atoms share the space.", "Our own script averages the atoms' charges, and gives any maximum of the density on a bond between two like atoms of a non-metal or metalloid to those atoms.", "Electrons between the atoms, as in an electride, count as an atom's unless the density has a maximum there.", "The values leave out spin–orbit coupling."], "structure": {"cell": {"a": 6.469, "b": 3.768, "c": 7.268, "beta": 90.56}, "sites": [["Hf", "1a", 0, 0, 0], ["Ti", "1a", 0.4895, 0, 0.8678], ["Ti", "1b", 0.5609, 0.5, 0.4847], ["Ni", "1a", 0.4111, 0, 0.232], ["Ni", "1b", 0.6507, 0.5, 0.1201], ["Pd", "1a", 0.8898, 0, 0.613], ["Pd", "1b", 0.1878, 0.5, 0.7398], ["As", "1a", 0.2931, 0, 0.5361], ["As", "1a", 0.7779, 0, 0.2923], ["As", "1b", 0.2825, 0.5, 0.0826], ["As", "1b", 0.761, 0.5, 0.8117]], "relaxed_in": "r²SCAN", "starting_structure": "a calculated one from the Open Quantum Materials Database"}, "values": {"mean_charges_e": {"Hf": 1.71, "Ti": 1.47, "Ni": -0.18, "Pd": -0.45, "As": -0.85}, "charges_of_unlike_sites_e": {"Pd1": -0.36, "Pd2": -0.54, "As1": -0.73, "As2": -0.72, "As3": -0.88, "As4": -1.06}, "mean_basin_volumes_Å3": {"Hf": 13.7, "Ti": 10.4, "Ni": 12.5, "Pd": 18.0, "As": 20.4}}, "ground_state": {"method": "r²SCAN", "program": "our DFT code", "energy_above_hull_meV_per_atom": 24, "magnetic_order": "none"}, "repeats": [{"of": "Bader's analysis", "report": ["The program critic2 divided VASP's r²SCAN density of our DFT code's structure among the atoms by Bader's method.", "Bader charges, in e, as each element's mean: Hf +1.67, Ti +1.45, Ni −0.17, Pd −0.45 and As −0.83.", "Where an element's atoms differ, their charges by site are: Pd1 −0.37, Pd2 −0.54, As1 −0.71, As2 −0.70, As3 −0.86 and As4 −1.04."]}], "run_times": {"this_property": ["Our DFT code, r²SCAN single point with Bader charges (11 atoms, 500 k-points): 37 s on 16 vCPUs (Intel Xeon)."]}}